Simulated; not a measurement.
{"formula": "La3Cu4Ga2", "space_group": "C2/m", "property": "plasma frequency and Fermi velocity", "method": {"name": "r²SCAN", "program": "The DFT code and BoltzTraP2 26.3.1", "known_error": "In our tests on 28 metals, its plasma frequencies missed the measured ones by 13% in the median and were mostly too high, most of all in the magnets Fe and FeSn, at 1.7 and 2.6 times the measured."}, "notes": ["BoltzTraP2 interpolated the bands from 2341 irreducible k-points. The sums over the Fermi surface are at 300 K, without spin–orbit coupling. The plasma frequency is Drude's, unscreened. All electrons are taken to have one mean free path λ, which isn't calculated. Correlations that make electrons heavier are left out."], "values": {"plasma_frequency_eV": 3.23, "rms_fermi_velocity_1e5_m_per_s": 3.41, "resistivity_times_mean_free_path_1e-16_ohm_m2": 18.3, "lowest_plasma_frequency_eV": 2.58, "highest_plasma_frequency_eV": 3.63, "resistivity_times_mean_free_path_along_best_axis_1e-16_ohm_m2": 15.2, "resistivity_times_mean_free_path_along_worst_axis_1e-16_ohm_m2": 26.1}, "structure": {"cell": {"a": 10.914, "b": 4.42, "c": 8.483, "beta": 111.74}, "sites": [["La", "2a", 0, 0, 0], ["La", "4i", 0.3596, 0, 0.3142], ["Cu", "4i", 0.0983, 0, 0.4193], ["Cu", "4i", 0.2749, 0, 0.9387], ["Ga", "4i", 0.3472, 0, 0.6838]], "relaxed_in": "r²SCAN", "starting_structure": "a calculated one from the Alexandria database"}, "ground_state": {"method": "r²SCAN", "program": "dft", "energy_above_hull_meV_per_atom": 36, "magnetic_order": "none"}, "notes_on_the_results": {"notes": ["The plasma frequency is 3.63 eV along b, 3.39 at 8° from c and 2.58 at 8° from the normal to the bc plane, with a root mean square of 3.23. On their own k-mesh, these sums have 0.72 states per eV and atom at the Fermi level.", "The resistivity times λ is 15.2 × 10⁻¹⁶ Ω m² along b, 16.8 at 3° from c and 26.1 at 3° from the normal to the bc plane, with a harmonic mean of 18.3."]}, "run_times": {"this_property": ["r²SCAN single point with band energies, 8 runs (9 atoms, 240 k-points): from 14 s (bands at 134 k-points) to 46 s (bands at 1,171 k-points) on 16 vCPUs (AMD EPYC), summing to 3.8 min.", "BoltzTraP2, band interpolation and Boltzmann transport, 4 runs (9 atoms, 6 bands): from 3 s (134 irreducible k-points) to 21 s (2,341 irreducible k-points) on 4 vCPUs (Intel Xeon), summing to 33 s.", "Together these used 63 vCPU-minutes."]}}